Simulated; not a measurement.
{"formula": "Na2WTe4O12", "space_group": "C2/c", "property": "elastic stiffness", "method": {"name": "r²SCAN, from the stresses under strains of about 1% with the atoms relaxed, at 0 K", "program": "dft", "known_error": "In our tests of r²SCAN on semiconductors and insulators without moments, the bulk modulus was typically 6% from the measured one (167 crystals), and the shear modulus 4%, mostly too high (57)."}, "notes": ["The constants are the independent ones, in Voigt's notation, with x along a and y in the plane of a and b.", "The first three moduli are a polycrystal's, as Hill's means of Reuss's and Voigt's bounds, and they give the sound speeds and the Debye temperature. The hydrostatic bulk modulus is a single crystal's, in the limit of zero pressure. The minimum conductivity is Cahill's estimate of what vibrations alone would carry in the same solid fully disordered, at high temperature, and isn't the crystal's.", "An elastically stable crystal can still have unstable vibrations.", "The values leave out spin–orbit coupling.", "The remaining notes are on the crystal's structure and ground state.", "In a wide-gap oxide of Ti, V, Nb, Ta, Mo or W, the gap in r²SCAN is typically 0 to 15% below the measured edge of absorption, by our tests."], "values": {"bulk_modulus_GPa": 39.2, "shear_modulus_GPa": 21.6, "young_modulus_GPa": 54.8, "poisson_ratio": 0.27, "elastically_stable": true, "elastic_constants_GPa": {"C11": 98.3, "C12": 39.9, "C13": 26.8, "C22": 58.4, "C23": 12.7, "C33": 62.7, "C44": 23.6, "C55": 20.6, "C66": 28.0, "C15": 0.3, "C25": -9.7, "C35": 9.3, "C46": -9.2}, "density_g_per_cm3": 5.67, "hydrostatic_bulk_modulus_GPa": 36.5, "bulk_modulus_bounds_GPa": [36.5, 42.0], "shear_modulus_bounds_GPa": [19.5, 23.8], "universal_anisotropy_index": 1.3, "bulk_over_shear_modulus": 1.81, "young_moduli_along_x_y_z_GPa": [64.8, 36.8, 50.2], "linear_compressibilities_along_x_y_z_per_TPa": [1.18, 13.7, 12.6], "longitudinal_sound_speed_km_per_s": 3.47, "transverse_sound_speed_km_per_s": 1.95, "mean_sound_speed_km_per_s": 2.17, "debye_temperature_K": 266, "minimum_lattice_thermal_conductivity_W_per_m_K": 0.69}, "measured": ["Measured: density 5.66 g/cm³ (X-ray density, X-ray diffraction)."], "structure": {"cell": {"a": 17.386, "b": 5.754, "c": 11.294, "beta": 104.73}, "sites": [["Na", "8f", 0.2117, 0.2347, 0.2661], ["W", "4e", 0, 0.3378, 0.25], ["Te", "8f", 0.0954, 0.2146, 0.5971], ["Te", "8f", 0.1561, 0.3234, 0.936], ["O", "8f", 0.0134, 0.3777, 0.6361], ["O", "8f", 0.0246, 0.1437, 0.1442], ["O", "8f", 0.1092, 0.398, 0.339], ["O", "8f", 0.1596, 0.1484, 0.7533], ["O", "8f", 0.1628, 0.4876, 0.5899], ["O", "8f", 0.2431, 0.0741, 0.0731]], "relaxed_in": "r²SCAN", "starting_structure": "a measured one from the Crystallography Open Database"}, "ground_state": {"method": "r²SCAN", "program": "dft", "energy_above_hull_meV_per_atom": 0, "magnetic_order": "none"}, "run_times": {"this_property": ["r²SCAN relaxation in a fixed cell for the elastic constants, 9 runs (38 atoms, 36 k-points): from 46 s (8 steps) to 3.0 min (11 steps) on 16 vCPUs (Intel Xeon), summing to 15 min."]}}